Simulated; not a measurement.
{"formula": "CaAg2", "space_group": "Imma", "property": "surface energy and work function", "of": {"face": "(0 0 1)", "termination": "2 Ag, with Ca at 0.94 Å beneath it as cut"}, "method": {"name": "r²SCAN on a slab", "program": "dft", "known_error": "In our r²SCAN tests, work functions were 0.2 eV too low on average and up to 0.7 (37 faces of 16 crystals), and five elements' mean surface energies within 21% of measurement; compounds' are untested."}, "notes": ["The surface stress is rough: in our test on one face of a metal, it went from 0.8 to 1.9 N/m with the mesh and the thickness.", "The cut breaks 23.5 Ca–Ag (3.22 to 3.43 Å) and 11.7 Ag–Ag (2.74 Å) bonds per nm², for the two new faces together.", "The slab is bare and stoichiometric. A learned potential (PET-OMat) chose its cut and starting positions, from which r²SCAN relaxed it. A reconstruction may have been missed, and no other thickness was tried."], "caution": "The crystal's structure or ground state is in some doubt; see the notes after the results.", "structure": {"cell": {"a": 4.688, "b": 7.262, "c": 8.118}, "sites": [["Ca", "4e", 0, 0.25, 0.0466], ["Ag", "8h", 0, 0.0519, 0.6624]], "relaxed_in": "r²SCAN", "starting_structure": "a calculated one from the Materials Project", "slab": {"atoms": 24, "thickness_A": 16.2, "surface_cell": {"a": 4.69, "b": 7.26, "gamma": 90.0}}}, "values": {"surface_energy_J_per_m2": 0.91, "work_function_eV": 3.87, "tensile_surface_stress_averaged_over_directions_N_per_m": 0.9, "outer_atoms_move_out_from_slab_middle_A": {"Ag": -0.02}}, "ground_state": {"method": "r²SCAN", "program": "dft", "energy_above_hull_meV_per_atom": 0, "magnetic_order": "none"}, "notes_on_the_results": {"notes": ["Another cut of this face gives 0.9 J/m².", "The remaining notes are on the crystal's structure and ground state.", "Learned potentials relaxed some other structures of this formula and put them higher, and DFT didn't calculate them, so one may still be lower."]}, "run_times": {"this_property": ["The learned potential PET-OMat, first guess at the structure, which DFT may not use (6 atoms): 11 s on 4 vCPUs (AMD EPYC).", "The learned potential PET-OMat, screening and relaxations of candidate slabs, 3 runs (at most 112 atoms): from 39 s (1 face) to 1.7 min (12 faces) on 16 vCPUs, summing to 3.1 min.", "r²SCAN relaxation in a fixed cell, 6 runs (cell with vacuum): from 19 s (18 atoms, 64 k-points, 3 steps) to 39 s (24 atoms, 49 k-points, 4 steps) on 16 vCPUs (AMD EPYC), summing to 2.8 min.", "r²SCAN single point, 9 runs: from 13 s (6 atoms, 1,536 k-points) to 66 s (24 atoms, 96 k-points, cell with vacuum) on 16 vCPUs (AMD EPYC), summing to 4.7 min.", "Together these used 2.8 vCPU-hours.", "These runs were for 6 cuts of its faces together."]}}